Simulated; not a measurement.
{"film": "amorphous In–Ga–Zn oxide (In:Ga:Zn = 5:1:6)", "defect": "one H in an oxygen vacancy", "method": "Plane-wave PAW DFT in VASP 6.6.1, with the potentials In_d, Ga_d_GW, Zn, O and H, at 450 eV, in a periodic amorphous cell of about 72 metal atoms, made self-consistent at the one k-point (¼, ¼, ¼). Each run begins with a rough one in PBEsol, which in a charged cell gives a BRMIX warning, as it starts from neutral atoms. Every run is a single point at a structure that r²SCAN relaxed in our DFT code, in a cell that a learned potential had quenched. A defect's structure is a minimum from a search about one site. It needn't be the lowest there, nor its charge the stable one. The cell has one defect for about 100 O, and a uniform background cancels any charge. Its O are matched to the perfect film's by the least movement, which also names any vacant site, and a distance from the defect is from the nearest of that site and its H. r²SCAN and LAK are meta-GGAs, and HSE06 is a screened hybrid. A quadrupole coupling, as NMR sees it, is C_Q = eQV_zz/h, where V_zz is the largest principal value in size of the electric field gradient at the nucleus, with the atoms at rest and no spin. η is that tensor's asymmetry, from 0 to 1, and near 1 the sign of C_Q means little. Q is 2.85783 for ²H, −25.58 for ¹⁷O, 772 for ¹¹⁵In, 107 for ⁷¹Ga and 122 for ⁶⁷Zn, in mb (Pyykkö, Mol. Phys. 116, 1328, 2018), the last good to 8%. The cores are frozen, so their polarisation is left out. The atoms described are any H, any hydroxyl's O, the nearest metal to any H on metal and, where electrons are trapped, the nearby metal or pair of metals whose spheres gain most s electrons in r²SCAN. Beside an H, those must also match the metals that hold the electrons in our DFT code. If that leaves no O or no metal, the most changed one is added, which is that within 4 Å whose 1s level the defect moves most, up or down. In, Ga and Zn count as bonded to O within 2.65, 2.35 and 2.5 Å, and to H within 2.45, 2.2 and 2.25, and H to O within 1.3.", "film's_making": "The film is modelled by 7 cubic, periodic and stoichiometric cells of 162 atoms, with no surface and no hydrogen of their own. A learned potential cooled each from a melt, at 10 K/ps from 1,900 to 700 K, at no pressure. 1 more of this film's cells was dropped for beginning to crystallise. r²SCAN relaxed the cells to zero pressure, though a cube keeps a shear stress of about 1 GPa, and aged them: it put a vacancy (neutral, and +2) or a proton at each O, or a hydride beside each metal atom, relaxed, undid that and relaxed again, and kept any form that was over 0.04 eV lower with no O–O or metal–metal bond. A wider search can still find lower ones. A sputtered or ALD film isn't made so, and its structure may differ.", "known_errors": "Against PySCF's r²SCAN with all electrons in 11 small molecules, the gradients at In, Ga and Zn were on average 10 to 12% too small with the usual potentials, and 2 to 4% with semicore ones, which free the next s and p shells. With either they were about 4% too small at O, and 3% too large at H. In four cells of amorphous InGaZnO₄, semicore potentials raised In's by 10%, Ga's by 9% and Zn's by 4%. No value here is corrected for that. In five defects' cells with the usual potentials, a cutoff of 600 eV or four k-points moved an element's in r²SCAN by under 1% on average. No larger cell was tried, and no second code has repeated a film.", "lab_check": "Against seven measured couplings of Zn, Ga and O in crystalline oxides and hydroxides, r²SCAN's median miss was 20%, which misses our bar of 15%, LAK's 20% and HSE06's 18%. r²SCAN's were 20 to 26% too small at three Ga, 43% at the one Zn, and up to 17% too large at three O. With semicore potentials, which we tried afterwards, its median miss was 18%. We found none at In or H, or in a film.", "series": "Quadrupole couplings: single H atoms in oxygen vacancies in amorphous In–Ga–Zn oxide (In:Ga:Zn = 5:1:6)", "cell": {"name": "cell 1, site 137", "atoms_with_no_defect": "In30 Ga6 Zn36 O90", "side_Å": 12.66, "film's_density_g/cm³": 6.14}, "charge": "−1", "hydrogen_is": "H on metal", "metals_about_the_vacant_site_in_the_perfect_film": "InZn3", "atoms_within_4_Å_of_the_defect_or_described_below,_by_their_numbers_in_this_cell,_xyz_in_Å": "the vacant site: 1.43 -0.91 2.05; H 161: 0.00 0.00 0.00; Zn 53: 2.80 -0.14 2.52; Zn 70: 0.81 0.64 1.31; In 18: -0.96 0.43 -1.51; In 27: 0.55 -2.24 3.33; Zn 71: 0.67 -2.20 0.39; O 127: -0.69 -1.68 1.66; O 95: 1.80 -3.30 1.87; O 78: 2.33 1.24 -0.25; O 146: 4.05 -0.98 1.07; O 117: -2.77 0.31 -0.31; Zn 67: -2.18 -0.26 1.76; O 93: 3.16 -0.79 4.31; O 75: -0.18 2.42 -1.48; O 96: -1.10 -1.70 -2.02; O 97: -0.83 0.72 2.84; O 121: 1.82 -1.96 -1.15; O 145: 0.81 0.22 -2.89; O 131: 0.52 2.61 1.55; Zn 66: 3.73 -2.90 1.47; Zn 64: -0.09 0.59 4.59; O 99: 0.25 -1.22 5.15; Zn 58: 0.77 -1.76 -2.87; In 0: 1.86 2.07 -2.23; O 156: 3.67 1.81 2.64; In 22: 3.40 -0.56 -0.99; Ga 35: 0.10 3.66 0.12; Zn 48: 1.74 2.62 3.10; O 105: 1.52 1.77 4.83; O 147: 1.40 -3.57 4.90; O 140: -0.42 -3.91 0.29; O 100: -1.83 3.47 0.37; In 19: -1.63 2.63 2.47", "about_this_form": ["In r²SCAN this form's highest filled level lies over the conduction edge or within 0.3 eV of it, so in a larger cell the band may take its electrons.", "Its H is bonded as at charge +1, and metals nearby trap the two further electrons. Except in Ga-rich films with no In, such forms nearly always lie over their site's form at +1 in HSE06, even with the Fermi level at the conduction edge."], "nuclei": [{"nucleus": "²H of atom 161", "is": "an H on metal", "neighbours_(and_how_many_O_each_metal_has)": "Zn at 1.67 Å (3 O), In at 1.84 Å (5 O); nearest O at 2.46 and 2.65 Å", "C_Q_MHz": {"r²SCAN": 0.076, "LAK": 0.078, "HSE06": 0.079}, "η": {"r²SCAN": 0.22, "LAK": 0.22, "HSE06": 0.23}}, {"nucleus": "¹⁷O of atom 140", "is": "the most changed O within 4 Å", "neighbours_(and_how_many_O_each_metal_has)": "Zn at 2.03 Å (4 O), In at 2.10 Å (5 O), In at 2.11 Å (6 O), In at 2.17 Å (6 O)", "from_the_defect_Å": 3.94, "in_the_perfect_film": "Zn at 1.99 Å (4 O), In at 2.09 Å (5 O), In at 2.18 Å (5 O), In at 2.28 Å (6 O)", "moved_from_there_Å": 0.37, "in_the_perfect_film_in_r²SCAN": {"C_Q_MHz": 2.54, "η": 0.31}, "C_Q_MHz": {"r²SCAN": 3.66, "LAK": 3.56, "HSE06": 3.75}, "η": {"r²SCAN": 0.51, "LAK": 0.52, "HSE06": 0.53}}, {"nucleus": "⁶⁷Zn of atom 70", "is": "a metal with a share of the trapped electrons", "neighbours": "O at 2.00, 2.24 and 2.26 Å; H at 1.67 Å; nearest metal Zn at 2.46 Å", "from_the_defect_Å": 1.67, "in_the_perfect_film": "O at 1.94, 1.94, 1.98, 2.12 and 2.33 Å; nearest metal Zn at 2.75 Å", "moved_from_there_Å": 0.2, "s_electrons_gained_in_r²SCAN": 0.07, "in_the_perfect_film_in_r²SCAN": {"C_Q_MHz": -20.4, "η": 0.35}, "C_Q_MHz": {"r²SCAN": 9.9, "LAK": 10.9, "HSE06": 10.4}, "η": {"r²SCAN": 0.41, "LAK": 0.56, "HSE06": 0.61}}, {"nucleus": "⁶⁷Zn of atom 53", "is": "a metal with a share of the trapped electrons", "neighbours": "O at 1.93, 2.08 and 2.13 Å; nearest metal Zn at 2.46 Å", "from_the_defect_Å": 1.64, "in_the_perfect_film": "O at 1.92, 1.96, 1.97 and 2.01 Å; nearest metal Zn at 3.00 Å", "moved_from_there_Å": 0.4, "s_electrons_gained_in_r²SCAN": 0.1, "in_the_perfect_film_in_r²SCAN": {"C_Q_MHz": 16.9, "η": 0.35}, "C_Q_MHz": {"r²SCAN": -17.0, "LAK": -17.7, "HSE06": -18.0}, "η": {"r²SCAN": 0.79, "LAK": 0.83, "HSE06": 0.81}}], "other_atoms_within_4_Å": {"columns": "the atom (and its neighbours), its distance from the defect in Å, C_Q in MHz in the perfect film in r²SCAN, the same here in r²SCAN, LAK and HSE06, and η here in r²SCAN", "rows": ["In 18 (5 O and 1 H, was 6 O) 1.84 87 115 115 119 0.63", "In 27 (5 O) 2.04 322 256 251 265 0.78", "Zn 71 (4 O) 2.24 11.4 -28.3 -28.8 -29.6 0.62", "O 127 (In2Zn2, was InZn3) 2.29 1.55 3.04 2.99 2.99 0.79", "O 95 (In3Zn2, was In3Zn) 2.42 1.75 -1.66 -1.57 -1.69 0.68", "O 78 (In2Zn2) 2.65 1.19 1.99 1.98 2.09 0.26", "O 146 (InGaZn2) 2.79 1.92 2.20 2.15 2.35 0.29", "O 117 (In2Zn2) 2.80 4.42 -3.13 -2.98 -3.30 0.79", "Zn 67 (5 O) 2.81 18.4 28.2 29.0 28.5 0.33", "O 93 (InZn2) 2.84 -2.35 -3.37 -3.12 -3.52 0.83", "O 75 (In2GaZn) 2.85 1.84 1.67 1.55 1.76 0.86", "O 96 (In3Zn) 2.86 -1.75 1.26 -1.16 1.46 0.92", "O 97 (InZn3) 2.90 3.57 -2.78 -2.73 -2.90 0.43", "O 121 (InZn3) 2.91 2.16 2.65 2.56 2.71 0.57", "O 145 (In2Zn2) 3.01 2.18 2.12 1.93 2.28 0.41", "O 131 (InGaZn2) 3.08 -3.66 -3.80 -3.62 -3.91 0.05", "Zn 66 (4 O) 3.09 -17.4 -16.9 -17.0 -17.4 0.57", "Zn 64 (4 O) 3.32 22.4 25.1 25.6 25.6 0.51", "O 99 (InZn3) 3.33 2.38 -2.89 -2.70 -2.97 0.41", "Zn 58 (4 O) 3.45 12.7 -11.9 -12.2 -12.2 0.98", "In 0 (6 O) 3.57 -162 145 144 153 0.88", "O 156 (GaZn3) 3.57 -3.24 -3.90 -3.79 -4.04 0.16", "In 22 (5 O) 3.59 -184 -210 -208 -220 0.66", "Ga 35 (5 O) 3.66 -22.4 -21.9 -22.1 -22.9 0.59", "Zn 48 (4 O) 3.70 -22.9 -18.4 -18.7 -18.9 0.92", "O 105 (InZn3) 3.86 1.40 1.58 1.50 1.65 0.26", "O 147 (In3Zn) 3.89 -2.10 -1.71 -1.66 -1.76 0.35", "O 100 (In2GaZn) 3.94 3.36 3.33 3.23 3.39 0.56", "In 19 (6 O, was 7 O) 3.96 241 211 210 222 0.15"]}, "run_times": ["r²SCAN ground state, with core levels and field gradients, in VASP, 2 runs (162 atoms): 669 to 756 s each on 16 vCPUs (AMD EPYC).", "LAK ground state, with core levels and field gradients, in VASP (162 atoms): 704 s on 16 vCPUs (AMD EPYC).", "HSE06 ground state, with core levels and field gradients, in VASP (162 atoms): 3,045 s on 16 vCPUs (AMD EPYC)."]}